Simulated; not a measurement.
{"material": "amorphous Zr₀.₆Al₀.₄O₁.₈ on monolayer MoS₂", "family": "amorphous insulators on monolayer channels", "design": {"channel": "MoS2", "host": "Zr", "guest": "Al", "share": 0.4, "nitrogen": 0}, "what": "one periodic stack of amorphous Zr₀.₆Al₀.₄O₁.₈ and monolayer MoS₂, with two interfaces", "formula": "Al16Mo12Zr24H8O76S24", "method": "A stack is periodic, with one perfect trigonal prismatic sheet of 12 formula units between the two faces of a film of the insulator. The film was melted and quenched alone by the learned potential PET-MAD, with every mass set to 25 u, and four hydrogens on each face, which extra anions balance (two H₂O in an oxide). Restraints kept it within 21 Å, the anions apart, and each hydrogen on an anion near its face. That potential, with D3's dispersion, laid the sheet on the film and set the stack's height. Then r²SCAN+rVV10 relaxed its atoms for up to about eight steps at Γ, and r²SCAN at one other k-point lined up the sheet and the film's middle by the potentials at their atoms. The insulator's edges are medians over 6 cells of the glass alone, which PET-MAD quenched and r²SCAN relaxed. They are from PBE0 with 1/ε∞ of exact exchange, in one snapshot of PET-MAD's zero-point and 300 K vibrations. The sheet is cut from the 2H crystal, as r²SCAN+rVV10 relaxes that. Its edges are the free sheet's in HSE06, each moved as spin–orbit coupling moves r²SCAN's. The code is our DFT code, but for the crystal, the spin–orbit shifts and the glass's ε∞, which are VASP's.", "check_against_measurements": {"summary": "This method failed its check, against 20 barriers for holes by photoemission on MoS₂ and WS₂ of one or more layers. A change of insulator was 1.31 eV off (root mean square), where 0.5 was allowed and predicting no change gives 1.28. The values were 1.0 eV off, and the worst, one each of TiO₂ and ZnO, 2.5 eV. Three changes of channel on silica were 0.95 eV off, against 0.57. Six conduction edges by internal photoemission were from 0.4 eV too low to 1.4 eV too high. These figures are from before hydrogen was tethered to the anions in the melt. The channel's gap, which the barrier for electrons subtracts, is unchecked, as are the density, the permittivity and the bonds.", "properties": {}}, "caveats": ["The barriers rest on the dipoles of the film's faces, which the potential and the assumed amount of hydrogen set, and the standard errors leave that out. The potential feels no long-range field, and nothing keeps a film unpolarised. So a stack's barriers are for the film's middle, between faces whose own can differ by 2 eV. An insulator that is grown on a sheet may meet it quite differently, and its screening of the sheet's gap isn't included.", "A stack has a gap if r²SCAN gives it over 0.3 eV at its one k-point. The others are averaged in, and the mean is unsound if they are the majority.", "By our own rule, a cell is partly crystallised if its cations' strongest Bragg peak is over half a perfect crystal's. Glassy ones have 0.15 to 0.4 of it, and some lie between.", "The hybrid's gaps of these glasses can miss those of real films by about 2 eV either way. Silica's is 9.9 eV against a measured 8.9 (Afanas'ev and Stesmans, 2000).", "The quick quench leaves defects in some films, such as molecules of water, or silicon with under four anions."], "against_photoemission": "This very pair wasn't compared. In the check's ZrO₂ on monolayer MoS₂, the barrier for holes is 1.51 eV below one group's measured value. In the check's ZrO₂ on multilayer MoS₂, the barrier for holes is 0.23 eV above one group's measured value. Those two groups' measurements conflict by about 1.7 eV, once the calculated change with thickness is allowed for. This design may miss by another amount.", "this_stack": {"electron_barrier_ev": 2.413, "hole_barrier_ev": 1.579, "r2scan_gap_at_one_k_point_ev": 2.137}, "mean_of_all_stacks": {"electron_barrier_ev": 2.16, "hole_barrier_ev": 1.831, "percent_with_a_gap": 100.0}, "partly_crystallised": false, "strongest_bragg_peak_of_the_cations": 0.329, "closest_pair_across_without_hydrogen": {"atoms": "S–O", "angstrom": 3.16}, "hydrogens_on_no_anion": 0, "oxygens_with_two_or_more_hydrogens": 2, "quench_ps": 14.1, "structure_from_learned_potential": {"lattice_angstrom": [[11.0, 0.0, 0.0], [-5.5, 9.526, 0.0], [0.0, 0.0, 26.728]], "sites_fractional": [["Mo", 0.166, 0.6572, 0.0609], ["S", 0.8326, 0.3232, 0.0028], ["S", 0.8318, 0.3229, 0.1191], ["Mo", 0.3326, 0.989, 0.0605], ["S", 0.9994, 0.6567, 0.0028], ["S", 0.9997, 0.6569, 0.1191], ["Mo", 0.1659, 0.156, 0.0609], ["S", 0.8323, 0.8229, 0.003], ["S", 0.8325, 0.8229, 0.1193], ["Mo", 0.333, 0.49, 0.0608], ["S", 0.9981, 0.1552, 0.0033], ["S", 0.999, 0.1564, 0.1191], ["Mo", 0.4989, 0.823, 0.0608], ["S", 0.1657, 0.49, 0.003], ["S", 0.1658, 0.4904, 0.119], ["Mo", 0.4998, 0.3223, 0.0609], ["S", 0.1657, 0.9897, 0.0027], ["S", 0.1662, 0.9895, 0.1188], ["Mo", 0.6662, 0.6568, 0.0611], ["S", 0.3333, 0.3229, 0.0031], ["S", 0.3328, 0.3237, 0.1189], ["Mo", 0.8316, 0.9886, 0.0613], ["S", 0.4997, 0.6565, 0.0028], ["S", 0.4993, 0.6571, 0.119], ["Mo", 0.6657, 0.1559, 0.0607], ["S", 0.3327, 0.8227, 0.0026], ["S", 0.3327, 0.8235, 0.119], ["Mo", 0.8333, 0.49, 0.061], ["S", 0.4995, 0.1562, 0.0024], ["S", 0.4989, 0.1541, 0.1184], ["Mo", 0.9989, 0.8227, 0.061], ["S", 0.6664, 0.4901, 0.0029], ["S", 0.6671, 0.4909, 0.1188], ["Mo", 0.9985, 0.3228, 0.061], ["S", 0.6661, 0.9894, 0.0028], ["S", 0.665, 0.9896, 0.1191], ["Zr", 0.1618, 0.4929, 0.5508], ["Al", 0.873, 0.4788, 0.7266], ["O", 0.1059, 0.0807, 0.5311], ["O", 0.0704, 0.1748, 0.438], ["Al", 0.9941, 0.551, 0.4535], ["O", 0.3913, 0.8098, 0.3856], ["Zr", 0.4177, 0.1229, 0.649], ["Al", 0.8538, 0.2487, 0.4976], ["O", 0.0038, 0.4231, 0.4942], ["O", 0.821, 0.7215, 0.3752], ["O", 0.8213, 0.9848, 0.3834], ["O", 0.703, 0.8, 0.3151], ["Zr", 0.2222, 0.1478, 0.4635], ["Al", 0.8453, 0.747, 0.7244], ["O", 0.8733, 0.2845, 0.603], ["Zr", 0.7719, 0.2881, 0.3707], ["O", 0.1175, 0.4108, 0.6849], ["O", 0.5673, 0.3189, 0.6706], ["Zr", 0.7161, 0.3354, 0.6051], ["O", 0.0295, 0.7994, 0.5509], ["O", 0.2556, 0.1655, 0.6252], ["O", 0.6013, 0.6819, 0.5517], ["O", 0.1731, 0.2956, 0.905], ["O", 0.8711, 0.8474, 0.4851], ["Zr", 0.7332, 0.6761, 0.4452], ["O", 0.1419, 0.7196, 0.465], ["Zr", 0.5353, 0.4825, 0.6986], ["O", 0.3538, 0.3045, 0.4151], ["O", 0.8766, 0.7482, 0.6561], ["O", 0.3257, 0.7493, 0.7561], ["O", 0.647, 0.3525, 0.393], ["O", 0.0628, 0.1101, 0.7254], ["Zr", 0.1992, 0.8024, 0.7176], ["Zr", 0.2946, 0.7975, 0.3135], ["O", 0.6452, 0.9719, 0.7488], ["O", 0.3959, 0.8724, 0.6707], ["Zr", 0.2171, 0.5306, 0.748], ["O", 0.353, 0.9805, 0.5854], ["Zr", 0.7018, 0.7447, 0.6228], ["Al", 0.0913, 0.4651, 0.3574], ["Al", 0.9338, 0.3298, 0.6672], ["O", 0.2366, 0.4903, 0.3927], ["O", 0.707, 0.2432, 0.5278], ["O", 0.7484, 0.5282, 0.5771], ["O", 0.9276, 0.1534, 0.8117], ["Al", 0.8732, 0.89, 0.3458], ["O", 0.3903, 0.0951, 0.4721], ["O", 0.507, 0.2871, 0.2176], ["Zr", 0.4886, 0.7608, 0.5159], ["O", 0.642, 0.0834, 0.3571], ["O", 0.0411, 0.8392, 0.7431], ["O", 0.1306, 0.9396, 0.4473], ["O", 0.6092, 0.1274, 0.6275], ["O", 0.3224, 0.5604, 0.4965], ["O", 0.276, 0.952, 0.3609], ["O", 0.6622, 0.7062, 0.7021], ["O", 0.1479, 0.7597, 0.6453], ["O", 0.5311, 0.5255, 0.6275], ["O", 0.1919, 0.0985, 0.8102], ["O", 0.0474, 0.5557, 0.5803], ["O", 0.8441, 0.9284, 0.5872], ["Al", 0.0185, 0.7943, 0.4861], ["O", 0.4089, 0.5896, 0.7189], ["O", 0.4844, 0.8456, 0.294], ["O", 0.3354, 0.3304, 0.71], ["O", 0.4433, 0.9006, 0.4821], ["O", 0.8733, 0.1184, 0.5282], ["O", 0.8811, 0.6199, 0.4674], ["O", 0.0092, 0.0197, 0.8886], ["O", 0.1576, 0.5984, 0.3132], ["O", 0.8341, 0.8799, 0.764], ["Zr", 0.7609, 0.0639, 0.6011], ["O", 0.3385, 0.317, 0.5215], ["O", 0.5425, 0.5353, 0.3751], ["Zr", 0.3008, 0.898, 0.4327], ["Zr", 0.5928, 0.8896, 0.3567], ["Zr", 0.9611, 0.6671, 0.6043], ["O", 0.0569, 0.5916, 0.7401], ["Al", 0.4954, 0.3496, 0.3749], ["Al", 0.676, 0.6325, 0.33], ["Zr", 0.2344, 0.0501, 0.3043], ["O", 0.7685, 0.5582, 0.7381], ["O", 0.4326, 0.2516, 0.3182], ["Al", 0.9223, 0.9876, 0.5279], ["Al", 0.3094, 0.8164, 0.6118], ["O", 0.5116, 0.2626, 0.5737], ["Zr", 0.3877, 0.5084, 0.4312], ["O", 0.2444, 0.9101, 0.265], ["O", 0.58, 0.4997, 0.477], ["O", 0.2454, 0.1659, 0.2329], ["O", 0.5643, 0.7253, 0.4452], ["O", 0.8575, 0.3052, 0.7306], ["Zr", 0.1205, 0.2202, 0.8353], ["Zr", 0.8495, 0.095, 0.7452], ["O", 0.6367, 0.8771, 0.6452], ["Al", 0.9357, 0.16, 0.4005], ["Zr", 0.5031, 0.0769, 0.53], ["Al", 0.2189, 0.2196, 0.5682], ["Al", 0.1508, 0.0273, 0.7508], ["Al", 0.5829, 0.341, 0.2765], ["O", 0.874, 0.4653, 0.6594], ["O", 0.7094, 0.2877, 0.2908], ["Zr", 0.1624, 0.2508, 0.6717], ["O", 0.0386, 0.9856, 0.3208], ["O", 0.8208, 0.2057, 0.4344], ["O", 0.2889, 0.0286, 0.7127], ["O", 0.9628, 0.4849, 0.3931], ["O", 0.9699, 0.2812, 0.3505], ["Zr", 0.5424, 0.4607, 0.5491], ["Zr", 0.5176, 0.8073, 0.7104], ["O", 0.5945, 0.9523, 0.5536], ["O", 0.6698, 0.5157, 0.2883], ["O", 0.9053, 0.1478, 0.6683], ["O", 0.1625, 0.333, 0.5925], ["O", 0.2017, 0.411, 0.8028], ["O", 0.3297, 0.6964, 0.5745], ["H", 0.3478, 0.2197, 0.2213], ["H", 0.1922, 0.1057, 0.2055], ["H", 0.5528, 0.3515, 0.1904], ["H", 0.684, 0.1943, 0.2802], ["H", 0.0074, 0.052, 0.9222], ["H", 0.0736, 0.9841, 0.8896], ["H", 0.2137, 0.3944, 0.9109], ["H", 0.886, 0.9003, 0.7949]]}, "structure_after_r2scan": {"lattice_angstrom": [[11.0, 0.0, 0.0], [-5.5, 9.526, 0.0], [0.0, 0.0, 26.728]], "sites_fractional": [["Mo", 0.1719, 0.633, 0.0603], ["S", 0.8388, 0.2994, 0.0014], ["S", 0.8385, 0.2989, 0.1184], ["Mo", 0.3386, 0.9657, 0.0598], ["S", 0.0053, 0.6329, 0.0017], ["S", 0.0052, 0.6326, 0.1187], ["Mo", 0.172, 0.1327, 0.0597], ["S", 0.8383, 0.7991, 0.0017], ["S", 0.838, 0.7987, 0.1187], ["Mo", 0.3386, 0.4659, 0.0598], ["S", 0.004, 0.1315, 0.002], ["S", 0.0054, 0.1327, 0.1185], ["Mo", 0.505, 0.7991, 0.0601], ["S", 0.1718, 0.4668, 0.0018], ["S", 0.172, 0.4658, 0.1184], ["Mo", 0.5051, 0.2986, 0.0598], ["S", 0.1714, 0.9655, 0.0015], ["S", 0.1721, 0.9662, 0.1184], ["Mo", 0.6716, 0.6327, 0.06], ["S", 0.339, 0.2991, 0.0014], ["S", 0.3385, 0.2995, 0.1179], ["Mo", 0.838, 0.9653, 0.0604], ["S", 0.5052, 0.6327, 0.0015], ["S", 0.5048, 0.6323, 0.1184], ["Mo", 0.6721, 0.1323, 0.0597], ["S", 0.3385, 0.799, 0.0016], ["S", 0.3387, 0.7996, 0.1186], ["Mo", 0.839, 0.4659, 0.06], ["S", 0.5052, 0.1322, 0.0013], ["S", 0.5053, 0.1314, 0.118], ["Mo", 0.0047, 0.799, 0.0602], ["S", 0.6721, 0.4659, 0.0016], ["S", 0.6723, 0.4662, 0.1181], ["Mo", 0.0052, 0.2993, 0.0599], ["S", 0.672, 0.9653, 0.0016], ["S", 0.6714, 0.9659, 0.1186], ["Zr", 0.1619, 0.5024, 0.5508], ["Al", 0.8724, 0.4878, 0.7267], ["O", 0.1037, 0.0889, 0.5313], ["O", 0.0703, 0.1814, 0.4372], ["Al", 0.9912, 0.5573, 0.4538], ["O", 0.3857, 0.8139, 0.3864], ["Zr", 0.4167, 0.1328, 0.6483], ["Al", 0.8527, 0.2559, 0.4983], ["O", 0.0018, 0.4306, 0.4948], ["O", 0.8205, 0.7275, 0.3746], ["O", 0.8179, 0.989, 0.3848], ["O", 0.7005, 0.8058, 0.3155], ["Zr", 0.2209, 0.1546, 0.4639], ["Al", 0.8444, 0.755, 0.7246], ["O", 0.8709, 0.2923, 0.6038], ["Zr", 0.7677, 0.2904, 0.3713], ["O", 0.1172, 0.4191, 0.6851], ["O", 0.5667, 0.3281, 0.6707], ["Zr", 0.7147, 0.3441, 0.6058], ["O", 0.0264, 0.807, 0.551], ["O", 0.2532, 0.1739, 0.6251], ["O", 0.6001, 0.6909, 0.5519], ["O", 0.1712, 0.2955, 0.9049], ["O", 0.8689, 0.8551, 0.485], ["Zr", 0.7316, 0.6845, 0.4446], ["O", 0.1389, 0.7248, 0.466], ["Zr", 0.5335, 0.4903, 0.6989], ["O", 0.3544, 0.3134, 0.4164], ["O", 0.8747, 0.7568, 0.6562], ["O", 0.326, 0.7581, 0.7566], ["O", 0.6465, 0.359, 0.3943], ["O", 0.0624, 0.12, 0.7267], ["Zr", 0.1998, 0.8117, 0.7175], ["Zr", 0.2913, 0.8036, 0.3144], ["O", 0.6443, 0.9811, 0.7494], ["O", 0.3941, 0.8786, 0.6707], ["Zr", 0.2159, 0.5389, 0.7483], ["O", 0.3523, 0.9891, 0.5854], ["Zr", 0.7, 0.7534, 0.6232], ["Al", 0.088, 0.4699, 0.358], ["Al", 0.9336, 0.3386, 0.6673], ["O", 0.2334, 0.494, 0.3929], ["O", 0.7058, 0.2511, 0.5281], ["O", 0.7475, 0.5361, 0.5771], ["O", 0.9271, 0.1615, 0.8119], ["Al", 0.8706, 0.8964, 0.3462], ["O", 0.3887, 0.103, 0.472], ["O", 0.5023, 0.2828, 0.2189], ["Zr", 0.4887, 0.7705, 0.5158], ["O", 0.6365, 0.086, 0.3594], ["O", 0.0402, 0.8478, 0.7431], ["O", 0.1285, 0.9459, 0.448], ["O", 0.6073, 0.1357, 0.6276], ["O", 0.3231, 0.5688, 0.4968], ["O", 0.2747, 0.9609, 0.362], ["O", 0.6602, 0.7132, 0.7023], ["O", 0.1464, 0.7697, 0.6453], ["O", 0.529, 0.5334, 0.6275], ["O", 0.1955, 0.1081, 0.8096], ["O", 0.0475, 0.5647, 0.5809], ["O", 0.8416, 0.9352, 0.5875], ["Al", 0.0154, 0.8007, 0.4862], ["O", 0.4064, 0.5971, 0.7184], ["O", 0.4804, 0.848, 0.2957], ["O", 0.3333, 0.3383, 0.7102], ["O", 0.4417, 0.9087, 0.4824], ["O", 0.8722, 0.1263, 0.5292], ["O", 0.8779, 0.6267, 0.4671], ["O", 0.0063, 0.017, 0.885], ["O", 0.1536, 0.6038, 0.3138], ["O", 0.8317, 0.8873, 0.7636], ["Zr", 0.7587, 0.0719, 0.6017], ["O", 0.3372, 0.325, 0.5219], ["O", 0.5431, 0.5421, 0.3758], ["Zr", 0.2977, 0.9041, 0.4335], ["Zr", 0.5887, 0.8918, 0.3586], ["Zr", 0.9599, 0.6755, 0.6047], ["O", 0.0571, 0.6007, 0.7395], ["Al", 0.4952, 0.3564, 0.3762], ["Al", 0.6743, 0.6381, 0.3297], ["Zr", 0.2327, 0.0588, 0.306], ["O", 0.768, 0.5667, 0.7382], ["O", 0.4324, 0.2583, 0.3195], ["Al", 0.92, 0.9943, 0.5283], ["Al", 0.3076, 0.8247, 0.6119], ["O", 0.5101, 0.2706, 0.5745], ["Zr", 0.3863, 0.5165, 0.4314], ["O", 0.2435, 0.9195, 0.2664], ["O", 0.578, 0.5108, 0.4775], ["O", 0.2412, 0.1751, 0.2348], ["O", 0.563, 0.7356, 0.444], ["O", 0.8573, 0.3144, 0.7305], ["Zr", 0.1211, 0.2273, 0.8343], ["Zr", 0.8483, 0.104, 0.7455], ["O", 0.6356, 0.886, 0.646], ["Al", 0.9333, 0.1648, 0.401], ["Zr", 0.5019, 0.0859, 0.5299], ["Al", 0.2164, 0.2284, 0.5683], ["Al", 0.1504, 0.0356, 0.7506], ["Al", 0.5808, 0.3453, 0.2771], ["O", 0.8738, 0.4748, 0.6596], ["O", 0.7094, 0.295, 0.2918], ["Zr", 0.1601, 0.2583, 0.6719], ["O", 0.0358, 0.9935, 0.3212], ["O", 0.8198, 0.2108, 0.4354], ["O", 0.2874, 0.0369, 0.7121], ["O", 0.9598, 0.4897, 0.3938], ["O", 0.9656, 0.2854, 0.3508], ["Zr", 0.5405, 0.4691, 0.5494], ["Zr", 0.5164, 0.8155, 0.7112], ["O", 0.5929, 0.9609, 0.554], ["O", 0.6646, 0.5207, 0.2876], ["O", 0.9045, 0.156, 0.6687], ["O", 0.161, 0.3423, 0.5926], ["O", 0.2017, 0.419, 0.803], ["O", 0.3288, 0.7059, 0.5743], ["H", 0.3427, 0.2233, 0.2227], ["H", 0.1845, 0.1149, 0.208], ["H", 0.5494, 0.3387, 0.19], ["H", 0.6925, 0.2069, 0.278], ["H", 0.9998, 0.0446, 0.9189], ["H", 0.0761, 0.9882, 0.8857], ["H", 0.2094, 0.3934, 0.9125], ["H", 0.8814, 0.9062, 0.795]]}, "definitions": "The barrier for holes is the channel's valence edge less the insulator's, and that for electrons is the insulator's conduction edge less the channel's. By our own rule, the glass's valence edge passes over one filled level for every 20 anions, which in oxides usually puts it 0.2 to 0.7 eV under the highest, and with nitrogen can put it further. Its conduction edge passes over up to as many empty levels that are spread over fewer than ten atoms.", "run_times": ["r²SCAN and HSE06 on the channel in our DFT code, 2 runs (3 to 12 atoms): 8 to 30 s each on 16 vCPUs (AMD EPYC, Intel Xeon).", "melt, quench and vibrations of the glass with PET-MAD, 6 runs (112 atoms): 2,454 to 3,212 s each on 4 vCPUs (AMD EPYC).", "r²SCAN relaxation of the glass in our DFT code, 6 runs (112 atoms): 98 to 473 s each on 16 vCPUs (AMD EPYC, Intel Xeon).", "levels of the glass in our DFT code, once with HSE06 and twice with dielectric-dependent PBE0, 6 runs (112 atoms): 279 to 484 s each on 16 vCPUs (AMD EPYC, Intel Xeon).", "melt and quench of the film with PET-MAD, 16 runs (124 atoms): 737 to 2,290 s each on 4 vCPUs (AMD EPYC, Intel Xeon).", "relaxation of the sheet on the film with PET-MAD and D3, 16 runs (160 atoms): 459 to 663 s each on 4 vCPUs (AMD EPYC).", "r²SCAN+rVV10 relaxation of the stack in our DFT code, 16 runs (160 atoms): 52 to 189 s each on 16 vCPUs (AMD EPYC, Intel Xeon)."]}